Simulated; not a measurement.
{"formula": "MoCrB2", "space_group": "I-4m2", "property": "relaxed structure and formation energy", "method": {"name": "r²SCAN", "program": "dft", "known_error": "On magnetic metals in our tests, it missed measured formation enthalpies by 0.08 eV per atom and volumes by 2% on average. Its competing phases and elements may have used any of our builds. Put on one zero, their energies agreed within 0.13 meV per atom in nine of ten, but about one magnetic run in fifty ended in another state."}, "notes": ["A learned potential took the relaxation's first steps, and DFT finished it. No distortion of lower symmetry was looked for, except any that an order of spins or orbitals brings, so the crystal may be unstable against one.", "The hull is built from a list of measured and predicted phases of these elements, in the same method. Most of those were relaxed by a learned potential and then loosely by DFT, which in a few left the potential's cell as it was.", "In our tests the cohesive energies of 22 transition metals missed by 0.4 eV per atom on average, and a compound carries its elements' errors in proportion.", "The states at the Fermi level are averaged over about 0.1 eV.", "A label such as B1 counts that element's sites, in the structure's order.", "The formation energy is relative to bcc Mo, antiferromagnetic bcc Cr and α-rhombohedral B.", "r²SCAN puts the magnetic metals Cr, Fe and Co too low in energy beside many of their compounds, so one that has been made can seem unstable, most of all where that element is among its competing phases. In our tests, the formation energies of CoSb, Co₂P, Zr₂Co, HfCo₂, FeGe, FeSi and Cr₃Si lay about 0.1 to 0.2 eV per atom above measured ones, but those of Pt's alloys with Cr or Fe (CrPt₃, FePt, FePt₃ and Fe₃Pt) lay about as far below.", "r²SCAN can give a metal moments that are too large, or that the real one lacks, and can choose the wrong order."], "structure": {"cell": {"a": 3.046, "c": 16.294}, "sites": [["Mo", "4e", 0, 0, 0.1955], ["Cr", "4f", 0, 0.5, 0.0516], ["B", "4e", 0, 0, 0.3515], ["B", "4f", 0, 0.5, 0.5861]], "relaxed_in": "r²SCAN", "before_relaxation": {"source": "a calculated one from the Open Quantum Materials Database", "space_group": "I-4m2", "cell": {"a": 3.033, "c": 16.408}, "sites": [["Mo", "4e", 0, 0, 0.1945], ["Cr", "4f", 0, 0.5, 0.0509], ["B", "4e", 0, 0, 0.353], ["B", "4f", 0, 0.5, 0.5853]]}}, "values": {"formation_energy_eV_per_atom": -0.458, "energy_above_hull_meV_per_atom": 16, "cohesive_energy_eV_per_atom": 5.83, "band_gap_eV": 0.0, "states_at_fermi_level_per_eV_per_atom": 0.3, "unenhanced_sommerfeld_coefficient_mJ_per_K2_per_mol_of_atoms": 0.71, "density_g_per_cm3": 7.45, "volume_Å3_per_atom": 9.45, "magnetic_order": "antiferromagnetic", "kind_of_order_is_decided_in_this_method": true, "net_moment_μB_per_formula_unit": 0.0, "dimensions_of_bonding": 3, "is_polar": false, "nearest_neighbours_Å": {"B–B": 1.83, "Cr–B": 2.19, "Mo–B": 2.29}, "neighbours": {"Mo": "7 B (4 at 2.29, 2 at 2.34 and 1 at 2.54 Å), 8 Mo (4 at 2.79 and 4 at 3.05 Å) and 2 Cr at 2.80 Å", "Cr": "7 B (2 at 2.19, 4 at 2.23 and 1 at 2.24 Å), 8 Cr (4 at 2.73 and 4 at 3.05 Å) and 2 Mo at 2.80 Å", "B1": "2 B at 1.83 Å (113° apart), 2 Cr at 2.19 Å and 5 Mo (4 at 2.29 and 1 at 2.54 Å)", "B2": "2 B at 1.83 Å (113° apart), 5 Cr (4 at 2.23 and 1 at 2.24 Å) and 2 Mo at 2.34 Å"}, "lowest_mixture_of_other_formulas": [{"formula": "CrB", "space_group": "I4_1/amd", "share_of_atoms": 0.5, "formation_energy_eV_per_atom": -0.424, "structure_is_from": "the Materials Project"}, {"formula": "MoB", "space_group": "I4_1/amd", "share_of_atoms": 0.5, "formation_energy_eV_per_atom": -0.525, "structure_is_from": "the Materials Project"}], "energy_above_that_mixture_meV_per_atom": 16}, "notes_on_the_results": {"notes": ["Another structure of this formula, one from the Materials Project in space group Amm2, lies 18 meV per atom above the crystal."]}, "run_times": {"relaxation_and_ground_state": ["The learned potential PET-OMat, first guess at the structure, which DFT may not use (8 atoms): 10 s on 4 vCPUs (Intel Xeon).", "r²SCAN single point, 13 runs: from 5 s (8 atoms, 675 k-points, light settings) to 20 s (8 atoms, 1,152 k-points, spin-polarised) on 4 vCPUs (Intel Xeon), summing to 2.5 min.", "r²SCAN single point, 11 runs (spin-polarised): from 10 s (16 atoms, 392 k-points, light settings) to 77 s (32 atoms, 200 k-points, light settings) on 16 vCPUs (AMD EPYC), summing to 5.0 min.", "r²SCAN relaxation, 2 runs (8 atoms, 576 k-points): 10 s (6 steps) and 13 s (7 steps) on 4 vCPUs (Intel Xeon).", "r²SCAN relaxation, 3 runs (spin-polarised): from 21 s (8 atoms, 576 k-points, 9 steps) to 30 s (16 atoms, 280 k-points, 8 steps) on 16 vCPUs, summing to 76 s.", "r²SCAN single point (8 atoms, 675 k-points, spin-polarised, light settings): 3.5 min on 4 vCPUs (Intel Xeon).", "r²SCAN single point with band energies, 5 runs (16 atoms, 540 k-points, spin-polarised): from 20 s (bands at 11 k-points) to 55 s (bands at 405 k-points) on 16 vCPUs (AMD EPYC), summing to 2.9 min.", "Together these used 2.9 vCPU-hours."]}}